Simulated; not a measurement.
{"formula": "UFe5Sn", "space_group": "Pnma", "property": "relaxed structure and formation energy", "method": {"name": "r²SCAN", "program": "dft", "known_error": "On compounds of Pa to Cm in our tests, with or without rVV10, it missed over 50 measured formation enthalpies by 0.07 to 0.08 eV per atom and 147 volumes by 2.2% on average. Its competing phases and elements may have used any of our builds. Put on one zero, their energies agreed within 0.13 meV per atom in nine of ten, but about one magnetic run in fifty ended in another state."}, "notes": ["A learned potential took the relaxation's first steps, and DFT finished it. No distortion of lower symmetry was looked for, except any that an order of spins or orbitals brings, so the crystal may be unstable against one.", "The values with spin–orbit coupling rest on a further run, with no atom moved and the spins started along c. All the others leave it out. With Pa to Cm we haven't tested the coupling's effect on the formation energy against measurement, and it can differ much between functionals and between programs.", "The hull is built from a list of measured and predicted phases of these elements, in the same method. Most of those were relaxed by a learned potential and then loosely by DFT, which in a few left the potential's cell as it was.", "In our tests the cohesive energies of 22 transition metals missed by 0.4 eV per atom on average, and a compound carries its elements' errors in proportion.", "In our tests the cohesive energies of Th to Cm missed by up to 1 eV per atom.", "The states at the Fermi level are averaged over about 0.1 eV.", "A label such as Fe1 counts that element's sites, in the structure's order.", "Our list of phases has no other structure of this formula, so none was compared.", "r²SCAN puts the magnetic metals Cr, Fe and Co too low in energy beside many of their compounds, so one that has been made can seem unstable, most of all where that element is among its competing phases. In our tests, the formation energies of CoSb, Co₂P, Zr₂Co, HfCo₂, FeGe, FeSi and Cr₃Si lay about 0.1 to 0.2 eV per atom above measured ones, but those of Pt's alloys with Cr or Fe (CrPt₃, FePt, FePt₃ and Fe₃Pt) lay about as far below. r²SCAN puts grey tin, the reference for Sn, about 0.1 eV per atom too far below white tin, the metal (against the real difference in Mehl et al., arXiv:2010.07168). So a metal's formation energy can be about 0.1 eV too high for each Sn atom, as our fit to measured intermetallics also finds, with a wide scatter. That changes its energy above the hull only where elemental Sn is a competing phase.", "A partly filled 5f shell has several states in r²SCAN, and a calculation can end in one that is up to 0.1 eV per atom above the lowest, with another gap and another ranking of the magnetic orders. In our tests, r²SCAN's volumes for metals with moments on uranium ran from 4% too small to 7% too large.", "The moments on uranium are the spins alone, without the orbital moment, which opposes the spin and is usually as large or larger. The real moments on uranium, and their order, may be quite different, and in many such metals they vanish.", "Uranium has no stable isotope, so this crystal is radioactive.", "DFT can miss strong correlation in the 5f bands of uranium, so the real states at the Fermi level may be quite different.", "r²SCAN can give a metal moments that are too large, or that the real one lacks, and can choose the wrong order."], "structure": {"cell": {"a": 8.065, "b": 5.019, "c": 10.62}, "sites": [["U", "4c", 0.2532, 0.25, 0.06], ["Fe", "4c", 0.071, 0.25, 0.6108], ["Fe", "4c", 0.3143, 0.25, 0.7525], ["Fe", "4c", 0.4123, 0.25, 0.5194], ["Fe", "8d", 0.0634, 0.4999, 0.8153], ["Sn", "4c", 0.1401, 0.25, 0.3606]], "relaxed_in": "r²SCAN", "before_relaxation": {"source": "a calculated one from the Materials Project", "left_out_as_compressed": true, "compared_with": "the relaxed cell, which is over 3% larger"}}, "values": {"formation_energy_eV_per_atom": -0.013, "energy_above_hull_meV_per_atom": 55, "cohesive_energy_eV_per_atom": 4.59, "band_gap_eV": 0.0, "states_at_fermi_level_per_eV_per_atom": 0.66, "unenhanced_sommerfeld_coefficient_mJ_per_K2_per_mol_of_atoms": 1.56, "density_g_per_cm3": 9.83, "volume_Å3_per_atom": 15.35, "magnetic_order": "ferrimagnetic", "kind_of_order_is_decided_in_this_method": true, "net_moment_μB_per_formula_unit": 9.49, "formation_energy_with_spin_orbit_eV_per_atom": -0.021, "band_gap_with_spin_orbit_eV": 0.0, "states_at_fermi_level_with_spin_orbit_per_eV_per_atom": 0.73, "dimensions_of_bonding": 3, "is_polar": false, "nearest_neighbours_Å": {"Fe–Fe": 2.47, "Fe–Sn": 2.72, "U–Fe": 2.88}, "neighbours": {"U": "15 Fe at 2.88 to 3.33 Å and 4 Sn (1 at 3.23, 1 at 3.32 and 2 at 3.39 Å)", "Fe1": "5 Fe (4 at 2.47 to 2.53 and 1 at 2.92 Å), 3 Sn (1 at 2.72 and 2 at 3.05 Å) and 3 U (2 at 2.93 and 1 at 3.14 Å)", "Fe2": "7 Fe at 2.47 to 2.60 Å, 2 Sn at 2.78 Å and 3 U (2 at 3.28 and 1 at 3.30 Å) [icosahedron]", "Fe3": "8 Fe at 2.48 to 2.92 Å, 1 Sn at 2.77 Å and 3 U at 2.88 Å", "Fe4": "7 Fe (1 at 2.47, 2 at 2.48 and 4 at 2.51 Å), 2 Sn at 2.74 and 2.79 Å and 3 U (1 at 3.14, 1 at 3.27 and 1 at 3.33 Å) [icosahedron]", "Sn": "10 Fe at 2.72 to 3.05 Å and 4 U (1 at 3.23, 1 at 3.32 and 2 at 3.39 Å)"}, "lowest_mixture_of_other_formulas": [{"formula": "Fe", "share_of_atoms": 0.714}, {"formula": "U2Sn", "space_group": "C2/m", "share_of_atoms": 0.143, "formation_energy_eV_per_atom": -0.174, "structure_is_from": "Alexandria"}, {"formula": "USn2", "space_group": "Cmmm", "share_of_atoms": 0.143, "formation_energy_eV_per_atom": -0.304, "structure_is_by_analogy": true}], "energy_above_that_mixture_meV_per_atom": 55}, "notes_on_the_results": {"notes": ["The formation energy is relative to α-U, ferromagnetic bcc Fe and grey Sn.", "The relaxed crystal is itself among the listed phases, one from the Materials Project, and the Materials Project or the COD lists a sample in its space group."]}, "run_times": {"relaxation_and_ground_state": ["The learned potential PET-OMat, first guess at the structure, which DFT may not use (28 atoms): 20 s on 4 vCPUs (AMD EPYC).", "r²SCAN single point, 2 runs (28 atoms, spin-polarised): 77 s (45 k-points) and 3.0 min (108 k-points, light settings) on 16 vCPUs.", "r²SCAN relaxation, 2 runs (28 atoms, 96 k-points, spin-polarised): 11 min (11 steps) and 13 min (8 steps) on 16 vCPUs (AMD EPYC).", "r²SCAN single point, 92 runs: from 13 s (28 atoms, 108 k-points, light settings) to 5.1 min (28 atoms, 108 k-points, spin-polarised, light settings) on 16 vCPUs, summing to 2.3 h.", "r²SCAN single point with band energies (28 atoms, 216 k-points, bands at 129 k-points, spin-polarised): 1.9 min on 16 vCPUs (AMD EPYC).", "r²SCAN single point with density of states (28 atoms, 54 k-points, 432-point k-mesh for the density of states, spin-polarised): 66 s on 16 vCPUs (AMD EPYC).", "r²SCAN+SOC single point with density of states (28 atoms, 54 k-points, 432-point k-mesh for the density of states): 3.5 min on 16 vCPUs (AMD EPYC).", "Together these used 46 vCPU-hours."]}}